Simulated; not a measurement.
{"formula": "PrFe4P12", "space_group": "Im-3", "property": "relaxed structure and ground state", "method": {"name": "r²SCAN", "program": "VASP 6.6.1", "in_general": "The crystal is relaxed with density functional theory in VASP, a plane-wave PAW code, using r²SCAN, a meta-GGA functional, with spin. DFT starts from a learned potential's guess (PET-MAD or PET-OMat) where that lies near the starting structure, and from the starting structure too where the guess goes far. A few collinear magnetic orders are tried wherever a moment survives, and the relaxation keeps the starting symmetry unless such an order lowers it. All this is at 0 K, for perfectly ordered crystals, without zero-point energy, spin–orbit coupling, a Hubbard U or long-range dispersion forces. VASP gives the energies, forces and stresses, and our own optimiser moves the atoms and the cell, with the stress corrected for the finite cutoff.", "caveats": ["Holding 4f in the core leaves false steps in formation energy. Beyond La's own error against measurement, our sesquioxides in plain r²SCAN are bound too weakly by 0.4 eV for each Pr, 0.2 for Nd and 0.1 for Sm, Gd or Lu, and too strongly by 0.1 for Tb to Er and 0.25 for Tm.", "A frozen 4f shell overstates the lanthanides' contraction. In our r²SCAN tests against measured cells, insulators' volumes were typically 2% too large with Pr or Nd and 1 to 2% too small with Dy to Tm, against 0.5% too large with Y, La or Lu.", "Our PAW files hold the 4f electrons of Pr in the core, as those of a trivalent ion, so its 4f moments and levels are left out unless a method treats that shell by name."]}, "notes": ["Pr is calculated as trivalent, with its 4f electrons held in the core, so their moment and levels are left out."], "caution": "Some of these results are doubtful; see the notes after them.", "values": {"volume_Å3_per_atom": 13.93, "density_g_per_cm3": 5.16, "formation_energy_eV_per_atom": -0.537, "band_gap_eV": 0.0, "magnetic_order_without_4f_moments": "none"}, "structure": {"cell": {"a": 7.796}, "sites": [["Pr", "2a", 0, 0, 0], ["Fe", "8c", 0.25, 0.25, 0.25], ["P", "24g", 0, 0.151, 0.3535]], "relaxed_in": "r²SCAN", "starting_structure": "a measured one from the Crystallography Open Database", "before_relaxation": {"space_group": "Im-3", "cell": {"a": 7.813}, "sites": [["Pr", "2a", 0, 0, 0], ["Fe", "8c", 0.25, 0.25, 0.25], ["P", "24g", 0, 0.1508, 0.3521]]}}, "measured": ["Measured at an unlisted temperature: a = 7.813 Å (Journal of Alloys and Compounds 323, 516, 2001; COD 1526596). The relaxed volume is 0.7% smaller. In the measured cell, the relaxed fractional coordinates put every atom within 0.02 Å of its measured place."], "notes_on_the_results": {"notes": ["Relaxed PrFe₄P₁₂: space group Im-3, 17 atoms in the primitive cell, 13.93 Å³ per atom, 5.16 g/cm³", "Neighbours: Pr has 12 P at 3.00 Å and 8 Fe at 3.38 Å [distorted PrP₁₂ icosahedron]. Fe has 6 P at 2.25 Å and 2 Pr at 3.38 Å [FeP₆ octahedron, angles 82 to 98°]. P has 2 Fe at 2.25 Å, 2 P at 2.28 and 2.35 Å and 1 Pr at 3.00 Å. The shortest Fe–Fe distance is 3.90 Å.", "Formation energy: −0.537 eV per atom, from double hcp Pr (space group P6_3/mmc), ferromagnetic bcc Fe (space group Im-3m) and black P (space group Cmce; measured enthalpies start from red P or else from white P, which lies higher).", "Holding 4f in the core leaves false steps in formation energy. Beyond La's own error against measurement, our sesquioxides in plain r²SCAN are bound too weakly by 0.4 eV for each Pr, 0.2 for Nd and 0.1 for Sm, Gd or Lu, and too strongly by 0.1 for Tb to Er and 0.25 for Tm. The steps are smaller in halides and alloys. The energy above competing phases mostly cancels these steps. r²SCAN puts the magnetic metals Cr, Fe and Co too low in energy beside many of their compounds, so one that has been made can seem unstable, most of all where that element is among its competing phases. In our tests, the formation energies of CoSb, Co₂P, Zr₂Co, HfCo₂, FeGe, FeSi and Cr₃Si lay about 0.1 to 0.2 eV per atom above measured ones, but those of Pt's alloys with Cr or Fe (CrPt₃, FePt, FePt₃ and Fe₃Pt) lay about as far below. A frozen 4f shell overstates the lanthanides' contraction. In our r²SCAN tests against measured cells, insulators' volumes were typically 2% too large with Pr or Nd and 1 to 2% too small with Dy to Tm, against 0.5% too large with Y, La or Lu.", "Magnetism: no moments. No lower state came from starting with parallel or opposed spins. Pr's 4f moment is left out, since its 4f electrons are held in the core.", "Band gap (r²SCAN): none, so it is a metal. The density of states at the Fermi level, averaged over about 0.1 eV, is 0.38 per eV per atom."], "on_the_method": {"caveats": ["The steps are smaller in halides and alloys. The energy above competing phases mostly cancels these steps. r²SCAN puts the magnetic metals Cr, Fe and Co too low in energy beside many of their compounds, so one that has been made can seem unstable, most of all where that element is among its competing phases. In our tests, the formation energies of CoSb, Co₂P, Zr₂Co, HfCo₂, FeGe, FeSi and Cr₃Si lay about 0.1 to 0.2 eV per atom above measured ones, but those of Pt's alloys with Cr or Fe (CrPt₃, FePt, FePt₃ and Fe₃Pt) lay about as far below."]}}, "run_times": {"this_calculation": ["VASP, r²SCAN single point, 7 runs (17 atoms): from 3.9 min (3×3×3 k-mesh, spin-polarised, light settings) to 12 min (5×5×5 k-mesh, spin-polarised, light settings) on 4 vCPUs (AMD EPYC), summing to 58 min.", "VASP, r²SCAN single point, 3 runs (spin-polarised, light settings): from 9.6 min (17 atoms, 5×5×5 k-mesh) to 23 min (34 atoms, 54 k-points) on 16 vCPUs, summing to 45 min.", "The learned potential PET-OMat, finite-difference Hessian to precondition DFT's relaxation (17 atoms): 8 s on 4 vCPUs (Intel Xeon).", "VASP, r²SCAN relaxation (17 atoms, 5×5×5 k-mesh, 3 steps): 3.9 min on 16 vCPUs (AMD EPYC).", "VASP, r²SCAN single point with band energies (17 atoms, 6×6×6 k-mesh, bands at 35 k-points): 4.4 min on 16 vCPUs (Intel Xeon).", "Together these used 18 vCPU-hours."]}}